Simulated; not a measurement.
{"formula": "Pt12Zn3Ge", "space_group": "P4/mmm", "property": "electric field gradients and quadrupole couplings", "method": {"name": "r²SCAN", "program": "dft", "known_error": "These runs use's own PAW data, which differ from the ground state's."}, "notes": ["The gradients are for atoms at rest. Vzz is the tensor's principal value of largest size. A coupling is the size of eQVzz/h, for the isotope's tabulated quadrupole moment Q (Stone, IAEA, INDC(NDS)-0833, 2021). A site's number counts its element's sites in the structure's order.", "Spin–orbit coupling is left out, which can move the gradients at and beside Pt. In our tests it moved some heavy elements' by next to nothing, and Bi's in Bi₂Se₃ by over half."], "caution": "Some of these results are doubtful; see the notes after them.", "structure": {"cell": {"a": 3.895, "c": 15.684}, "sites": [["Pt", "1a", 0, 0, 0], ["Pt", "1b", 0, 0, 0.5], ["Pt", "2g", 0, 0, 0.2493], ["Pt", "4i", 0, 0.5, 0.1244], ["Pt", "4i", 0, 0.5, 0.3732], ["Zn", "1c", 0.5, 0.5, 0], ["Zn", "2h", 0.5, 0.5, 0.2475], ["Ge", "1d", 0.5, 0.5, 0.5]], "relaxed_in": "r²SCAN", "starting_structure": "a calculated one from the Alexandria database"}, "values": {"sites": {"Pt1": {"Vzz_1e21_V_per_m2": -8.49, "asymmetry": 0.0, "Vzz_axis": "along c"}, "Pt2": {"Vzz_1e21_V_per_m2": -18.8, "asymmetry": 0.0, "Vzz_axis": "along c"}, "Pt3": {"Vzz_1e21_V_per_m2": -7.81, "asymmetry": 0.0, "Vzz_axis": "along c"}, "Pt4": {"Vzz_1e21_V_per_m2": -7.11, "asymmetry": 0.26, "Vzz_axis": "at right angles to c"}, "Pt5": {"Vzz_1e21_V_per_m2": -13.3, "asymmetry": 0.13, "Vzz_axis": "at right angles to c"}, "Zn1": {"Vzz_1e21_V_per_m2": 0.03}, "Zn2": {"Vzz_1e21_V_per_m2": 0.12, "asymmetry": 0.0, "isotope": "67Zn", "quadrupole_coupling_size_MHz": 0.344, "highest_NQR_line_MHz": 0.103}, "Ge": {"Vzz_1e21_V_per_m2": 0.8, "asymmetry": 0.0, "isotope": "73Ge", "quadrupole_coupling_size_MHz": 3.8, "highest_NQR_line_MHz": 0.634}}}, "ground_state": {"method": "r²SCAN", "program": "dft", "energy_above_hull_meV_per_atom": 21, "magnetic_order": "none"}, "notes_on_the_results": {"notes": ["At Pt1, a coarser mesh of k-points changes the gradient by 6%.", "By Löwdin's projections in the DFT code, Pt1's d orbitals hold 9.04 electrons, and dxy + dx²−y² − (dxz + dyz)/2 − dz² is +0.12, with z along the axis of Vzz; Pt2's d orbitals hold 8.99 electrons, and dxy + dx²−y² − (dxz + dyz)/2 − dz² is +0.02, with z along the axis of Vzz; Pt5's d orbitals hold 9.01 electrons, and dxy + dx²−y² − (dxz + dyz)/2 − dz² is +0.08, with z along the axis of Vzz. These counts move charge from anions to cations, so they compare only between sites with like neighbours, and to about 0.03 electron. A positive imbalance makes Vzz more positive, but uneven p orbitals, which aren't counted, often outweigh it.", "The gradient at Pt1, Pt2, Pt3, Pt4 and Pt5 is what is left of large parts that cancel.", "At Zn1, Zn2 and Ge, a coarser mesh of k-points may change the gradient by up to a quarter, or by 0.04 × 10²¹ V/m² where it is small.", "We haven't compared a gradient at Pt1, Pt2, Pt3, Pt4 and Pt5 with measurement, so the known error doesn't cover it.", "At Zn1 the asymmetry comes out as 0.00, and 67Zn's coupling and highest NQR line as 0.091 and 0.027 MHz. Only Vzz is given as a value, and it shows only that the gradient is near zero, since in a metal so small a one may be mostly the k-mesh's noise."]}, "run_times": {"this_property": ["r²SCAN single point with electric field gradients (16 atoms, 768 k-points): 84 s on 4 vCPUs (Intel Xeon).", "r²SCAN single point with electric field gradients on a coarser k-mesh as a check (16 atoms, 392 k-points): 48 s on 4 vCPUs (Intel Xeon).", "r²SCAN single point (16 atoms, 864 k-points): 30 s on 16 vCPUs (AMD EPYC).", "Together these used 17 vCPU-minutes."]}}